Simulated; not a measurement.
{"formula": "Si3N4", "space_group": "P6_3/m", "property": "phonon-limited carrier mobility", "of": {"carriers": "holes"}, "method": {"name": "Iterated Boltzmann equation with all phonons and electron–phonon matrix elements in PBEsol at the structure given, dipoles and quadrupoles included, on bands that our own script fitted to HSE06's, without spin–orbit coupling", "program": "ABINIT 10.8.3, and our DFT code for HSE06's bands", "known_error": "It leaves out defects, dopants and two-phonon scattering, and in our tests on ten mobilities it gave 0.7 to 3.2 times the measured value, and typically 1.7 times."}, "notes": ["The conductivity mass is the harmonic mean over three axes.", "Values without an axis are means over directions.", "The acoustic phonons' share is that of the resistivity's mean over directions, on the coarser mesh of wavevectors.", "The remaining notes are on the crystal's structure and ground state.", "The gap in r²SCAN is typically 20 to 30% too narrow, by our tests."], "caution": "Some of these results are doubtful; see the notes after them.", "values": {"drift_mobility_300K_cm2_per_V_s": 130, "drift_mobility_by_axis_300K_cm2_per_V_s": {"a": 150, "c": 84}, "weighted_mobility_300K_cm2_per_V_s": 270, "diffusion_coefficient_300K_cm2_per_s": 3.4, "momentum_relaxation_time_300K_fs": 75, "acoustic_branches_share_of_resistance_to_nearest_5_percent": 5, "conductivity_mass_300K_in_electron_masses": 1.0, "conductivity_mass_by_axis_300K_in_electron_masses": {"a": 0.87, "c": 1.7}, "density_of_states_mass_of_all_valleys_300K_in_electron_masses": 1.7, "effective_density_of_states_300K_1e19_per_cm3": 5.4, "modelled_seebeck_coefficient_at_1e18_per_cm3_300K_microvolt_per_K": 500, "modelled_highest_power_factor_300K_microwatt_per_cm_K2": 27, "electronic_permittivity": 3.8, "static_permittivity": 7.7, "highest_phonon_energy_meV": 143}, "structure": {"cell": {"a": 7.606, "c": 2.906}, "sites": [["Si", "6h", 0.1754, 0.406, 0.25], ["N", "2c", "1/3", "2/3", 0.25], ["N", "6h", 0.3303, 0.2991, 0.25]], "relaxed_in": "r²SCAN", "starting_structure": "a measured one from the Crystallography Open Database"}, "ground_state": {"method": "r²SCAN", "program": "our DFT code", "energy_above_hull_meV_per_atom": 0, "magnetic_order": "none"}, "notes_on_the_results": {"notes": ["The power factor isn't converged with the carriers' mesh of wavevectors.", "The holes lie in two valleys near k = (0, 0, 0.17) in the cell's reciprocal vectors. The valleys' places and number are PBEsol's.", "The permittivities are PBEsol's, with its gap widened by 1.57 eV, as much as HSE06 widens it between PBEsol's edges. 1/ε∞ − 1/ε₀, together with the polar phonons' energy, sets how strongly those of long wavelength scatter. At shorter wavelengths the scattering keeps more of PBEsol's own screening.", "The Seebeck coefficient and the power factor are from a model with these carriers alone, in which the conductivity is a power of the energy, fitted to the Boltzmann equation's solution. The power factor is the highest within the doping that the model covers, at about 5 × 10¹⁹ per cm³. The model leaves out scattering by dopants, screening by their carriers, and phonon drag. In our tests on 19 samples of seven crystals, within the doping that it covers, it gave 0.3 to 1.4 times the measured Seebeck coefficients, and typically 0.8 times. It gave 1.2 to 6 times four measured power factors. Whether a crystal with so wide a gap can be doped that far isn't calculated. With a third as many wavevectors the power factor is 52% higher, so it isn't converged and is probably too high.", "With PBEsol's own bands (conductivity mass 1.1 mₑ) and electronic permittivity (4.3), the mobility would be about the same. With a third as many wavevectors for the carriers, the mobility is 13% higher, so a finer mesh would probably lower it further. That is for the mean. The coarser mesh gives 170 in the basal plane and 90 along c."]}, "run_times": {"this_property": ["ABINIT, PBEsol search for band valleys with its ground state (14 atoms): 4.0 min on 32 vCPUs (AMD EPYC).", "ABINIT, PBEsol DFPT electron–phonon coupling with its ground state and iterative Boltzmann mobilities (14 atoms, 24-point q-mesh, k-meshes up to 16×16×28 near the band edge): 99 min on 60 vCPUs (AMD EPYC)."]}}